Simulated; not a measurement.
{"formula": "TlCaSeBr", "space_group": "R3m", "property": "one free layer's structure and bands, and the energy to peel it off the crystal", "method": {"name": "r²SCAN+rVV10", "program": "dft", "known_error": "In our tests its exfoliation energies lay within the wide scatter of measurements for three crystals and 35% under the one measurement for a fourth, the gaps of 11 monolayers were on average a fifth narrower than tunnelling spectra give on a substrate (which itself narrows them), and the ionisation energies of three dichalcogenides were within 0.15 eV of the usual values on a substrate, so that with the narrow gaps their affinities came out 0.4 to 0.6 eV too large, while wide-gap BN's ionisation energy was 1.5 eV too small."}, "notes": ["A layer's two faces differ, and the crystal's layers all point one way, so the free layer's energy includes that of the field across it, which the crystal lacks.", "The layer is polar, so its ionisation energies and affinities are for its lower face and then its upper one, by the heights in its structure.", "The layer's values leave out spin–orbit coupling, which can narrow a gap by up to about 1 eV, and move its edges, where they have Tl states.", "The layer was relaxed with about 14 Å of vacuum between its images, keeping its symmetry, and wasn't tested for distortions or unstable vibrations. Its cell is converged to about 0.3% by its stress, with any steps made between relaxations in fixed cells.", "The space group and the ground state are the bulk crystal's, as are the sizes of the errors in the later notes, though their warnings about the method hold for the layer too.", "The remaining notes are on the crystal's structure and ground state.", "Without spin–orbit coupling, the gap in r²SCAN+rVV10 of a halide of Tl or Pb is typically about 10% too narrow.", "With spin–orbit coupling a gap in r²SCAN+rVV10 is usually too narrow, so it needn't be nearer the real one than the gap without."], "caution": "Some of these results are doubtful; see the notes after them.", "values": {"exfoliation_energy_meV_per_Å2": 21.3, "exfoliation_energy_meV_per_atom": 82, "exfoliation_energy_without_relaxing_the_layer_meV_per_Å2": 26.5, "exfoliation_energy_from_a_better_stacking_meV_per_Å2": 21.7, "layer_band_gap_eV": 3.03, "layer_gap_is_direct": false, "layer_least_direct_gap_eV": 3.3, "layer_valence_top_at": "a point 0.2 of the way from Γ to K", "layer_conduction_bottom_at": "M", "layer_ionisation_energy_eV": [6.92, 5.12], "layer_electron_affinity_eV": [3.88, 2.09], "layer_step_in_vacuum_level_eV": 1.8, "layer_magnetic_order": "none", "layer_thickness_between_outermost_nuclei_Å": 5.07, "layer_strain_when_freed_percent": -0.5, "layer_spacing_in_the_crystal_Å": 8.03, "shortest_contact_between_layers_Å": 3.75}, "structure": {"free_layer": {"layer_group_in_its_standard_setting": "p3m1", "cell": {"a": 4.191, "b": 4.191, "gamma": 120.0}, "columns": ["element", "x", "y", "height_Å"], "atoms": [["Tl", 0.0, 0.0, 2.536], ["Ca", 0.3333, 0.6667, -0.963], ["Se", 0.6667, 0.3333, 0.734], ["Br", 0.0, 0.0, -2.536]], "relaxed_in": "r²SCAN+rVV10"}, "bulk_crystal": {"cell": {"a": 4.212, "c": 24.083}, "sites": [["Tl", "3a", 0, 0, 0], ["Ca", "3a", 0, 0, 0.1888], ["Se", "3a", 0, 0, 0.5874], ["Br", "3a", 0, 0, 0.7851]], "relaxed_in": "r²SCAN+rVV10", "starting_structure": "a calculated one from the Alexandria database"}}, "ground_state": {"method": "r²SCAN+rVV10", "program": "dft", "energy_above_hull_meV_per_atom": 33, "magnetic_order": "none"}, "notes_on_the_results": {"notes": ["By an estimate from runs of rigid layers, the crystal would gain 0.4 meV/Å² by sliding its layers to another stacking.", "Where the edges lie is less sure than the gap, since other valleys may come close.", "The layer's gap in HSE06 isn't given, since that is set up only for a layer with a gap of its own whose two faces' vacuum levels differ by under 0.5 eV.", "In the DFT code's r²SCAN+rVV10, with no dipole correction, the layer's gap is 2.84 eV with spin–orbit coupling and 3.06 eV without. Without the dipole correction, the field of the layer's images can move both these results, so neither can be set against the 3.03 eV that it has with that correction.", "The gap with spin–orbit coupling isn't given as a value, since its run lacks a dipole correction.", "The shortest contact between the crystal's layers is Tl–Br, which may be partly a chemical bond, unlike those in the van der Waals crystals of our tests."]}, "run_times": {"this_property": ["r²SCAN+rVV10 single point, 7 runs (4 atoms): from 7 s (36 k-points, cell with vacuum) to 29 s (144 k-points) on 4 vCPUs (Intel Xeon), summing to 1.7 min.", "r²SCAN+rVV10 relaxation in a fixed cell, 3 runs (4 atoms, 36 k-points, cell with vacuum, 5 steps): 14 to 23 s each on 4 vCPUs (Intel Xeon), summing to 52 s.", "r²SCAN+rVV10 single point with band energies, 10 runs (4 atoms, 36 k-points, cell with vacuum): from 7 s (bands at 6 k-points) to 40 s (bands at 43 k-points) on 4 vCPUs (Intel Xeon), summing to 2.6 min.", "r²SCAN+rVV10+SOC single point with band energies (4 atoms, 25 k-points, bands at 12 k-points, cell with vacuum): 49 s on 4 vCPUs (Intel Xeon).", "r²SCAN+rVV10+SOC single point with band energies (4 atoms, 25 k-points, with a search for the band edges over many further k-points, cell with vacuum): 8 s on 16 vCPUs (Intel Xeon).", "Together these used 26 vCPU-minutes."]}}